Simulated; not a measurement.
{"formula": "CeIrSb", "space_group": "Pnma", "property": "band gap", "method": {"name": "HSE06, without phonons or spin–orbit coupling", "program": "dft", "known_error": "In our tests HSE06 closed several narrow gaps, of up to 0.3 eV, and an optical one of 0.75 eV. A zero can also be false where the real crystal has a lower symmetry."}, "notes": ["The run keeps the crystal's symmetry, so it could miss a gap that needs orbitals or charges to order.", "The remaining notes are on the crystal's structure and ground state.", "r²SCAN leaves the 4f electron of trivalent Ce at the Fermi level, which can make an insulator a metal. A partly filled 4f shell has several states in r²SCAN, and a calculation can end in one that is up to 0.1 eV per atom above the lowest.", "r²SCAN can give a metal moments that are too large, or that the real one lacks, and can choose the wrong order."], "caution": "Some of these results are doubtful; see the notes after them.", "structure": {"cell": {"a": 7.389, "b": 4.598, "c": 7.914}, "sites": [["Ce", "4c", 0.0147, 0.25, 0.1942], ["Ir", "4c", 0.2897, 0.25, 0.9132], ["Sb", "4c", 0.1758, 0.25, 0.5875]], "relaxed_in": "r²SCAN", "starting_structure": "a calculated one from the Materials Project"}, "values": {"band_gap_eV": 0.0, "sizes_of_the_largest_moments_within_atomic_spheres_μB": {"Ce": 0.97}}, "ground_state": {"method": "r²SCAN", "program": "dft", "energy_above_hull_meV_per_atom": 0, "band_gap_eV": 0.0, "band_gap_with_spin_orbit_eV": 0.0, "magnetic_order": "antiferromagnetic"}, "notes_on_the_results": {"notes": ["The moments change markedly in HSE06: one on Ce is 0.97 μB and has turned over, against 0.79 μB in r²SCAN.", "HSE06's run for the gap ends with other moments than the ground state's: the net moment per formula unit goes from 0.00 to 0.51 μB."]}, "run_times": {"this_property": ["HSE06 single point with band energies, 2 runs (24 atoms, 3×3×3 k-mesh, bands at 15 k-points, spin-polarised): 53 min to 4.4 h each on 32 vCPUs (AMD EPYC).", "PBEsol+U single point (24 atoms, 6 k-points, spin-polarised): 6.1 min on 16 vCPUs (AMD EPYC).", "PBEsol+U single point (24 atoms, 6 k-points, spin-polarised): 90 s on 4 vCPUs (AMD EPYC).", "PBEsol+U search for the lowest filling of the orbitals (24 atoms, 6 k-points, spin-polarised, light settings): 5.2 min on 4 vCPUs (AMD EPYC).", "Together these used 172 vCPU-hours."]}}